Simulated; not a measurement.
{"material": "amorphous Zn₄₇Si₂₁Sn₁₇W₁₅ oxide", "nominal_atomic_percent": {"O": 62.69, "Si": 7.84, "Sn": 6.34, "W": 5.6, "Zn": 17.54}, "how_its_cells_were_made": "The learned potential PET-MAD-S 1.6 cooled 6 melts of about 101 atoms (starting temperature 2300 to 4000 K) at 52 to 88 K/ps, with its pressure corrected to DFT's, to 45% of their starting temperature, and then to 300 K in a few ps. VASP, in r²SCAN+rVV10 without spin, then relaxed each glass's atoms and volume at 0 K. Springs kept the hot anions from pairing. So fast a quench leaves more disorder than a real glass has, and the composition may really crystallise or unmix.", "cell": "Number 2 of 6. One cell's values scatter about the glass's.", "atoms_in_the_cell": {"O": 62, "Si": 8, "Sn": 7, "W": 5, "Zn": 17}, "structure": {"method": "A learned potential's quench, last relaxed in r²SCAN+rVV10 by our DFT code.", "cubic_cell_side_angstrom": 10.807, "positions_angstrom": {"O": [[10.35, 10.76, 2.47], [7.45, 5.6, 6.15], [0.53, 4.32, 3.68], [3.3, 8.48, 5.29], [6.67, 8.11, 6.21], [4.11, 2.82, 0.35], [1.84, 1.67, 8.65], [4.58, 9.33, 7.52], [1.81, 5.69, 0.99], [8.53, 9.72, 4.62], [6.72, 3.47, 0.76], [1.67, 5.39, 6.08], [10.67, 0.33, 10.35], [3.85, 10.45, 9.76], [5.52, 9.38, 3.98], [2.14, 8.54, 10.38], [0.2, 6.85, 9.02], [8.33, 0.3, 1.02], [3.28, 3.21, 4.96], [8.76, 7.02, 4.36], [4.08, 1.17, 3.32], [9.93, 5.06, 5.68], [1.09, 2.91, 0.08], [2.21, 0.02, 1.12], [5.69, 3.21, 8.93], [5.6, 3.68, 3.37], [7.16, 6.28, 0.99], [7.92, 8.99, 2.42], [6.13, 6.63, 3.48], [8.64, 7.3, 7.81], [2.99, 7.09, 8.17], [10.76, 3.5, 8.43], [5.64, 0.35, 0.83], [10.17, 0.86, 7.11], [8.29, 4.68, 9.15], [6.34, 0.48, 8.93], [7.17, 9.07, 10.17], [7.89, 2.81, 7.05], [5.69, 0.96, 5.85], [3.9, 8.85, 1.67], [6.22, 6.45, 8.33], [1.69, 2.04, 2.74], [1.96, 9.65, 7.95], [4.93, 5.13, 10.54], [1.29, 8.3, 1.86], [0.92, 1.87, 5.29], [0.6, 6.87, 4.19], [7.33, 1.16, 3.07], [10.05, 5.99, 1.23], [4.59, 5.37, 6.3], [0.3, 10.12, 5.11], [8.61, 1.98, 9.69], [8.26, 4.5, 3.7], [9.96, 9.38, 8.63], [9.39, 1.3, 4.5], [2.94, 0.31, 5.5], [4.86, 8.27, 9.95], [3.48, 6.19, 3.71], [9.79, 8.39, 0.36], [9.89, 2.68, 1.76], [0.15, 7.93, 6.65], [2.3, 4.34, 9.08]], "Si": [[10.13, 7.84, 8.01], [7.2, 6.9, 7.15], [1.33, 3.07, 9.26], [5.43, 3.56, 10.52], [2.46, 9.19, 1.12], [0.55, 5.4, 4.91], [10.55, 0.77, 5.52], [8.54, 5.51, 4.97]], "Sn": [[4.64, 10.03, 5.63], [7.12, 8.23, 4.24], [0.54, 7.15, 0.24], [8.97, 9.94, 10.38], [0.6, 0.16, 8.49], [0.55, 1.28, 1.25], [6.7, 4.97, 2.38]], "W": [[2.58, 1.76, 4.34], [8.6, 10.71, 3.01], [3.45, 8.69, 8.79], [5.64, 10.24, 10.16], [8.9, 3.24, 8.47]], "Zn": [[5.81, 1.84, 4.06], [10.23, 8.34, 4.82], [5.22, 4.79, 7.91], [4.41, 7.82, 3.18], [1.92, 6.65, 2.79], [3.28, 6.63, 5.77], [1.51, 5.71, 7.95], [0.22, 4.4, 1.63], [6.24, 1.78, 7.49], [8.18, 2.23, 0.83], [4.53, 4.73, 4.54], [3.07, 4.6, 0.12], [9.81, 3.05, 3.74], [1.71, 9.19, 6.0], [3.89, 1.19, 1.38], [6.16, 6.72, 10.23], [8.65, 7.33, 1.52]]}}, "density": {"method": "The volume that VASP's r²SCAN+rVV10 gave after the learned potential's quench.", "known_error": "It was 4% from the measured density (root mean square) in 45 oxide glasses and dense films.", "g_per_cm3": 5.37}, "thermal_conductivity": {"method": "Calculated by the harmonic theory of Allen and Feldman, in r²SCAN+rVV10 without spin, by our plane-wave PAW DFT code. That relaxed the cell's atoms again at its volume, to 0.003 eV/Å, and found its force constants by perturbation theory, at 500 eV and Γ. They were interpolated to 4×4×4 wavevectors, with the long-ranged forces of the Born charges. A mode's diffusivity sums its couplings to the others by the heat flux, and we gave that sum's delta function a Gaussian's standard deviation of 1.1 meV, which is four spacings of the lower half of the modes. The modes have Bose–Einstein statistics, and the structure is frozen at every temperature. Anharmonicity, the long free paths of sound waves, any electrons' heat and a film's interfaces are left out.", "known_error": "It usually reads low, and it failed its check on films. For about 55 bulk oxide glasses at room temperature, it gave a median 0.8 of the measured value, and 0.65 to 1.1 for eight in ten. About a quarter of those were measured as diffusivities, which we multiplied by our own heat capacities. For 19 oxide and nitride films the median was 0.8 too, but that range was 0.5 to 1.6, and it predicted the changes between one laboratory's films no better than assuming none. In–Zn and In–Ga–Zn oxides read 0.45 to 0.75, and no oxide of Hf or Zr could be checked. Other temperatures are nearly unchecked, and the cold values can be much lower still, as Si₃N₄'s was at 100 K.", "at_300_k_w_per_m_k": 0.613, "along_x_y_and_z_at_300_k_w_per_m_k": [0.651, 0.602, 0.588], "by_temperature_w_per_m_k": {"100 K": 0.362, "150 K": 0.464, "200 K": 0.532, "250 K": 0.579, "300 K": 0.613, "400 K": 0.658, "500 K": 0.684, "600 K": 0.7}}, "dielectric_response": {"method": "Perturbation theory in r²SCAN+rVV10 by our DFT code, on a shifted 2×2×2 mesh, with the ions' part from the harmonic modes at Γ. One soft mode can dominate that part in a cell.", "known_error": "These weren't themselves checked against measurements. In 356 oxide cells both constants were a median 2% above those of a method in VASP, whose static constant erred by about 25% against measured oxides. That one was 1.6 to 1.8 times too high for five of nine films with much La or Zr, and only 0.4 to 0.6 of the four highest measured constants, those of Nb₂O₅, SrTa₂O₆, LaLuO₃ and a bismuth borate.", "electronic_dielectric_constant": 3.58, "static_dielectric_constant": 10.7, "mean_born_charges_e": {"O": -1.9, "Si": 3.28, "Sn": 4.01, "W": 5.1, "Zn": 2.21}}, "run_times": ["r²SCAN+rVV10 relaxation, perturbation theory with a field and Allen–Feldman sums in our DFT code (99 atoms): 528 s on 16 vCPUs (AMD EPYC)."]}